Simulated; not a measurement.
{"formula": "CsMnGaF6", "space_group": "Imma", "property": "band gap", "method": {"name": "HSE06, without phonons or spin–orbit coupling", "program": "dft"}, "notes": ["Excitations within a partly filled d shell can absorb light far below this gap.", "Coordinates of k are in the reciprocal axes of the conventional cell.", "The remaining notes are on the crystal's structure and ground state.", "r²SCAN+U can choose the wrong magnetic order, or give one to a crystal that really has none."], "caution": "The crystal's structure or ground state is in some doubt; see the notes after the results.", "structure": {"cell": {"a": 7.428, "b": 7.467, "c": 10.44}, "sites": [["Cs", "4e", 0, 0.25, 0.6196], ["Mn", "4a", 0, 0, 0], ["Ga", "4c", 0.25, 0.25, 0.25], ["F", "4e", 0, 0.25, 0.2966], ["F", "4e", 0, 0.25, 0.9143], ["F", "16j", 0.214, 0.0715, 0.1266]], "relaxed_in": "r²SCAN+U (U = 1.7 eV on Mn)", "starting_structure": "a calculated one from the Alexandria database"}, "values": {"band_gap_eV": 4.63, "gap_type": "indirect", "valence_top_at": "zone-boundary point k = (0.5, 0.5, 0)", "conduction_bottom_at": "Γ", "least_direct_gap_eV": 4.68, "least_direct_gap_at": "Γ", "sizes_of_the_largest_moments_within_atomic_spheres_μB": {"Mn": 4.23}}, "ground_state": {"method": "r²SCAN+U", "program": "dft", "energy_above_hull_meV_per_atom": 7, "band_gap_eV": 3.56, "magnetic_order": "antiferromagnetic"}, "notes_on_the_results": {"notes": ["The remaining notes are on the crystal's structure and ground state.", "The crystal lies 7 meV per atom above another structure of this formula, one built by analogy with a form of CsAgGaF₆, in space group Pnma."], "on_the_method": {"known_error": "We have no test on such salts of divalent manganese, and in our tests on ten ionic halides without moments, to which it gave 4 to 6 eV, HSE06 was 1.1 to 2.6 eV narrower than the measured band gap."}}, "run_times": {"this_property": ["HSE06 single point with band energies (18 atoms, 16 k-points, bands at 2 k-points, spin-polarised): 31 s on 16 vCPUs (Intel Xeon)."]}}